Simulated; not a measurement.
{"formula": "NaAmGeO4", "space_group": "Pnma", "property": "magnetic ordering temperature, exchange couplings and magnons", "method": {"name": "r²SCAN fit to collinear orders' energies, with a classical Monte Carlo", "program": "The DFT code and UppASD 6.0.2", "known_error": "Our tests had too few crystals with such spins to give its error."}, "notes": ["The couplings are from the energies of collinear orders, with the relaxed crystal held. 20 runs were made, in cells of up to 56 atoms. The k-meshes have 24 to 48 points.", "The Curie–Weiss temperature is much rougher than an ordering temperature, and can have the wrong sign where couplings compete.", "With the same couplings, quantum spins S would have mean-field and Curie–Weiss temperatures (S + 1)/S times as large as these classical ones.", "The remaining notes are on the crystal's structure and ground state.", "Nearly all the compounds of Am from which the hull is built are copies of like elements' compounds, so a missing competing phase is likelier than usual.", "A partly filled 5f shell has several states in r²SCAN, and a calculation can end in one that is up to 0.1 eV per atom above the lowest, with another gap and another ranking of the magnetic orders. In our tests against measurement, r²SCAN bound trivalent americium too weakly, by about 0.8 eV for each Am atom, and tetravalent by 0.4. So it can make americium divalent where it really isn't.", "The ground state's moments on americium are the spins alone, without the orbital moments that spin–orbit coupling brings. In trivalent americium, the usual kind, the orbital moment cancels the spin, so americium may really have no moment.", "r²SCAN puts the filled 5f levels of americium too high and the empty ones too low, so the real gap may be much wider than r²SCAN's, as it was by 1.5 to 2 eV in our tests of three dioxides.", "The ground state's two gaps alone don't show whether spin–orbit coupling has inverted the bands.", "With spin–orbit coupling a gap in r²SCAN is usually too narrow, unless the bands are inverted, so it needn't be nearer the real one than the gap without.", "r²SCAN can choose the wrong magnetic order, or give one to a crystal that really has none."], "values": {"curie_temperature_K": null}, "structure": {"cell": {"a": 11.562, "b": 6.744, "c": 5.276}, "sites": [["Na", "4a", 0, 0, 0], ["Am", "4c", 0.2212, 0.25, 0.5182], ["Ge", "4c", 0.4078, 0.25, 0.0651], ["O", "4c", 0.0491, 0.25, 0.3135], ["O", "4c", 0.3973, 0.25, 0.7361], ["O", "8d", 0.165, 0.5486, 0.7134]], "relaxed_in": "r²SCAN", "starting_structure": "a guess, made by putting other elements into another crystal's structure, with its cell estimated from like compounds, by learned potentials and a fit to DFT's volumes"}, "ground_state": {"method": "r²SCAN", "program": "dft", "energy_above_hull_meV_per_atom": 0, "magnetic_order": "ferromagnetic"}, "notes_on_the_results": {"notes": ["Because of the f moments of Am, none of the figures below is given as a value.", "They are fitted to E = −Σ J e·e over pairs of unit vectors, so a positive J favours parallel spins. There are 9 couplings, out to 8.6 Å, which take in those of longer bonds. The fit has no separate term for one bond within that reach, at 8.21 Å, so its coupling is either missing or taken in by others. The fit misses the energies by 0.02 meV per spin, where those energies span 6.6 meV per spin. The spins are Am 6.0 μB, by the orders' net moments. Spin–orbit coupling is left out, and the functional describes the f moments of Am badly, so what follows may be far from the truth.", "The chief couplings in meV, each with the first atom's number of such neighbours: Am–Am +1.29 (4 at 4.33 Å), +0.14 (2 at 5.28 Å), +0.60 (2 at 6.13 Å), +0.44 (2 at 6.28 Å), +0.25 (2 at 6.44 Å), −0.05 (2 at 6.74 Å), +0.04 (2 at 7.28 Å), +0.01 (2 at 7.96 Å), +0.02 (4 at 8.56 Å).", "All of one atom's couplings add up to: Am +8.11 meV.", "In the model this order is stable against every small turn, so no spiral, canting or other order lies lower.", "In a classical Monte Carlo (UppASD) it orders at 24 K, against 31 K in mean field. The Curie–Weiss temperature is +31 K for these classical spins.", "Magnons, by UppASD's linear spin-wave theory without anisotropy: their band is 4.4 meV wide, and the stiffness D of ħω = Dq² is 12 meV Å², the geometric mean of three principal values that run from 9.2 to 14. That is an exchange stiffness A of 0.27 pJ/m."]}, "run_times": {"this_property": ["r²SCAN single point, 20 runs (spin-polarised): from 41 s (28 atoms, 48 k-points) to 4.0 min (56 atoms, 24 k-points) on 16 vCPUs (Intel Xeon), summing to 40 min.", "UppASD, classical Heisenberg Monte Carlo temperature scan with the model's ground state and spin waves (4 spins and 44 couplings per cell, supercells of some thousands of spins): 14 s on 16 vCPUs (Intel Xeon).", "Together these used 11 vCPU-hours."]}}